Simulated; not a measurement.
{"formula": "LiCeSn", "space_group": "P6_3mc", "property": "magnetic ground state among collinear orders", "method": {"name": "r²SCAN", "program": "dft", "known_error": "On compounds of Ce, Yb and the actinides in our tests, it told rightly whether a magnet has a net moment or is an antiferromagnet in 29 of 41, and gave moments to 30 of 43 that have no magnetic order. Its competing phases and elements may have used any of our builds. Put on one zero, their energies agreed within 0.13 meV per atom in nine of ten, but about one magnetic run in fifty ended in another state."}, "notes": ["The moments are spins alone, and a site's is that within a sphere whose radius is about 0.4 of its atom's shortest bond.", "A label such as Ce1 counts that element's sites, in the structure's order.", "The polarisation is averaged over about 0.1 eV.", "r²SCAN leaves the 4f electron of trivalent Ce at the Fermi level, which can make an insulator a metal. A partly filled 4f shell has several states in r²SCAN, and a calculation can end in one that is up to 0.1 eV per atom above the lowest.", "r²SCAN can give a metal moments that are too large, or that the real one lacks, and can choose the wrong order.", "The moment on Ce is the spin alone, without the orbital moment, which opposes the spin and is usually larger."], "caution": "Some of these results are doubtful; see the notes after them.", "structure": {"cell": {"a": 9.588, "c": 7.892}, "sites": [["Li", "2b", "1/3", "2/3", 0], ["Li", "6c", 0.1669, 0.8331, 0.3728], ["Ce", "2a", 0, 0, 0.1667], ["Ce", "6c", 0.4876, 0.5124, 0.6705], ["Sn", "2b", "1/3", "2/3", 0.3991], ["Sn", "6c", 0.1667, 0.8333, 0.9404]], "relaxed_in": "r²SCAN", "starting_structure": "a calculated one from the Materials Project"}, "values": {"magnetic_order": "ferrimagnetic", "kind_of_order_is_decided_in_this_method": false, "net_moment_μB_per_formula_unit": 0.26, "magnetisation_T": 0.039, "site_moments_μB": {"Ce1": [1.05, -1.05], "Ce2": [1.06, -1.07]}, "spin_polarisation_at_fermi_level_percent": 18, "list_of_orders": [{"order": "spins opposed in all of the Ce1–Ce1 pairs at 3.92 Å, 1/3 of the Ce2–Ce2 pairs at 3.94 Å and 2/3 of the Ce1–Ce2 pairs at 4.80 Å", "energy_meV_per_magnetic_atom": -44}, {"order": "spins opposed in all of the Ce1–Ce1 pairs at 3.92 Å, 1/3 of the Ce2–Ce2 pairs at 3.94 Å and 1/3 of the Ce1–Ce2 pairs at 4.80 Å", "energy_meV_per_magnetic_atom": -43}, {"order": "the ground state's order (spins opposed in all of the Ce1–Ce1 pairs at 3.92 Å, 2/3 of the Ce2–Ce2 pairs at 3.94 Å and half of the Ce1–Ce2 pairs at 4.80 Å)", "energy_meV_per_magnetic_atom": -43}, {"order": "spins opposed in none of the Ce1–Ce1 pairs at 3.92 Å, none of the Ce2–Ce2 pairs at 3.94 Å and all of the Ce1–Ce2 pairs at 4.80 Å", "energy_meV_per_magnetic_atom": 0}]}, "ground_state": {"method": "r²SCAN", "program": "dft", "energy_above_hull_meV_per_atom": 0}, "notes_on_the_results": {"notes": ["By their coarse meshes of k-points, the list's energies can be several meV off.", "The magnetic order is undecided, since the lowest states are too close to rank with confidence. One of them has a net moment of 1.0 μB per formula unit, and the values are for another. Spins are opposed in all of the Ce1–Ce1 pairs at 3.95 Å and in 2/3 of the Ce2–Ce2 pairs at 3.97 Å.", "This is the lowest state found from 26 collinear starts. The list's distances and energies, per Ce, are from rougher runs with fewer k-points, on the structure relaxed from parallel spins. With the two compared states relaxed and with the full k-points, this state lies 1.1 meV per Ce below parallel spins. The order that is lowest in the list ends 14.1 meV per Ce above this one. The list leaves out further states, from −42 up.", "Its bands and formation energy have no values with spin–orbit coupling, since the run with it ended with other moments than the run without, which may or may not be the coupling's doing.", "The sizes of their spin moments in μB with the coupling, and in brackets without it, are: Ce 1.06 (1.06), net 0.26 (0.26) per formula unit."]}}